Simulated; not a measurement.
{"formula": "NbCoGe", "space_group": "F-43m", "property": "infrared spectrum", "method": {"name": "r²SCAN, from the harmonic vibrations at Γ and the Born charges", "program": "dft", "known_error": "In our tests of r²SCAN on 200 measured infrared and Raman lines of 41 crystals, half of the frequencies were within 1.6% and nine in ten within 7%, soft ones worst, but no intensity was compared with a measurement."}, "notes": ["By symmetry, the optical modes are 2T2, seen in both Raman and infrared spectra.", "Only a few kinds of bond are examined in naming a mode's motion, so it may also stretch others.", "The lines are at their harmonic, transverse frequencies. Stability away from Γ wasn't calculated. Intensities are areas, averaged over directions and for a mole of the formula as it's written. A relative one has the largest as 100. Only the main shares of the kinetic energy are given.", "The remaining notes are on the crystal's structure and ground state.", "In an intermetallic compound, boride, carbide or silicide of a transition metal, the gap in r²SCAN can be too wide as well as too narrow."], "values": {"infrared_active_lines": 2, "strongest_line_cm-1": 280, "its_intensity_km_per_mol": 2406, "total_intensity_km_per_mol": 2409, "highest_polar_longitudinal_frequency_cm-1": 349, "lines": [{"frequency_cm-1": 233, "symmetry": "T2", "relative_intensity": 0, "raman_active": true, "kinetic_energy": "Ge 63%, Nb 36%"}, {"frequency_cm-1": 280, "symmetry": "T2", "relative_intensity": 100, "raman_active": true, "kinetic_energy": "Co 72%, Nb 23%", "motion": "stretches Co–Ge"}]}, "structure": {"cell": {"a": 5.67}, "sites": [["Nb", "4a", 0, 0, 0], ["Co", "4c", 0.25, 0.25, 0.25], ["Ge", "4b", 0.5, 0.5, 0.5]], "relaxed_in": "r²SCAN", "starting_structure": "a calculated one from the Alexandria database"}, "ground_state": {"method": "r²SCAN", "program": "dft", "energy_above_hull_meV_per_atom": 0, "magnetic_order": "none"}, "notes_on_the_results": {"notes": ["The Born charges, as means over directions and each element's atoms, are 4.38 for Nb, −5.88 for Co and 1.50 for Ge. A flat surface's strongest phonon polariton, at which the permittivity is −1, lies at 346 cm⁻¹."]}, "run_times": {"this_property": ["r²SCAN DFPT Γ-point phonons, permittivity and Born charges with their ground state (3 atoms, 7×7×7 k-mesh, further k-points of its own for the field's response): 23 s on 4 vCPUs (Intel Xeon)."]}}